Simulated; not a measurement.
{"formula": "Zn", "space_group": "P6_3/mmc", "property": "the elastic constants, and the bulk, shear and Young's moduli, in a hybrid", "method": {"name": "small strains in a hybrid, starting from the crystal as relaxed in HSEsol", "program": "dft", "run_in": "HSEsol", "as_run": ["The DFT code strained the relaxed crystal in HSEsol. Its stresses are corrected for a coarse k-mesh by runs of r²SCAN. r²SCAN has next to no gap there, so that correction is rough."], "by_quantity": ["bulk modulus: HSEsol, Hill's mean"], "in_general": "The crystal is strained slightly along each independent direction, in the hybrid that relaxed it and its own magnetic order. Each cell's atoms are relaxed on a coarse k-mesh, and r²SCAN's change of stress on a fine one corrects for that, except in a magnetic or correlated insulator, or where a strain nearly closes r²SCAN's gap. The moduli are Hill's means at 0 K. The DFT code relaxes the crystal and each strained cell's atoms, and gives the stresses. Our own scripts combine them and fit the constants."}, "caution": "Some of these results are doubtful; see the notes after them.", "values": {"bulk_modulus_in_GPa": 77, "shear_modulus_in_GPa": 51, "Young's_modulus_in_GPa": 125}, "structure": {"cell": {"a": 2.605, "c": 4.969}, "sites": [["Zn", "2c", "1/3", "2/3", 0.25]], "relaxed_in": "HSEsol", "starting_structure": "a measured one from the Crystallography Open Database"}, "notes_on_the_results": {"notes": ["The DFT code strained the relaxed crystal in HSEsol. Its stresses are corrected for a coarse k-mesh by runs of r²SCAN. r²SCAN has next to no gap there, so that correction is rough.", "Elastic constants in GPa (atoms relaxed under strains of about 2%, x along a and y in the plane of a and b): C₁₁ = 213, C₁₂ = 45.6, C₁₃ = 50.4, C₃₃ = 70.1, C₄₄ = 42.2.", "A polycrystal, by Hill's mean: bulk modulus 76.8 GPa, shear modulus 50.9 GPa, Young's modulus 125 GPa, Poisson's ratio 0.23.", "With 2,601 k-points on the coarse mesh in place of 1,800, the bulk and shear moduli are 71.3 and 43.0 GPa, and single strains' stiffnesses move by up to 43%.", "Held at the hybrid's lattice and not its own, and with its atoms relaxed, r²SCAN gives a bulk modulus of 71.2 GPa and a shear modulus of 42.0 GPa."], "on_the_method": {"caveats": ["With 2,601 k-points on the coarse mesh in place of 1,800, the bulk and shear moduli are 71.3 and 43.0 GPa, and single strains' stiffnesses move by up to 43%."]}}, "run_times": {"this_calculation": ["r²SCAN relaxation in a fixed cell for the elastic constants, 5 runs (2 atoms, 16,337 k-points): from 4 s (1 step) to 32 s (2 steps) on 16 vCPUs, summing to 70 s.", "HSEsol relaxation in a fixed cell for the elastic constants, 4 runs (2 atoms, 1,800 k-points): from 22 s (1 step) to 2.3 min (2 steps) on 16 vCPUs (AMD EPYC), summing to 4.5 min.", "r²SCAN single point for the elastic constants, 10 runs (2 atoms): from 2 s (1,800 k-points) to 15 s (2,601 k-points) on 4 vCPUs, summing to 66 s.", "r²SCAN single point for the elastic constants, 2 runs (2 atoms, 16,337 k-points): 13 to 16 s each on 16 vCPUs.", "HSEsol single point for the elastic constants, 4 runs (2 atoms, 2,601 k-points): 2.2 to 6.7 min each on 16 vCPUs, summing to 13 min.", "Together these used 5.3 vCPU-hours."]}}